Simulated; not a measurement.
{"formula": "Zn2Si2SbAs3", "space_group": "C2", "property": "lattice thermal conductivity", "of": {"temperature_K": 300}, "method": {"name": "the phonons' Boltzmann equation with three-phonon, four-phonon and isotope scattering, and wave-like tunnelling between branches, on forces from r²SCAN", "program": "The DFT code, phono3py 4.13 and FourPhonon 1.3, with our own scripts for the force constants", "known_error": "In our test of r²SCAN near 300 K on 44 crystals that are bonded in three dimensions, it lay typically 13% above single crystals' measured values and 50% above polycrystals', and one in ten was off by a factor of 2."}, "notes": ["Sb and As are ordered here on sites with like surroundings, over which a real sample may mix them at random. The conductivity is the ordered model's. Scattering by disorder is left out, so the disordered alloy's may be several times lower, above all where it mixes unlike masses.", "The conductivity is a mean over directions, for the perfect lattice as it is at 0 K, whether or not that survives to this temperature.", "The force constants were fitted to the forces in 178 randomly displaced supercells, with Born charges found by perturbation theory with r²SCAN.", "The strongest bonds set the cubic forces' share, which says little of a loosely held atom.", "The carriers' medians are weighted by the heat that each mode carries, and that of the free path needn't be the product of the other two. These medians follow whichever modes still carry the heat, so more scattering can raise them.", "Branches are counted from the lowest at each wavevector.", "The phonons' mesh has 1,210 wavevectors, and a listed mode's share of the heat is that of all its equivalent wavevectors together. The modes nearest Γ also stand for the longer waves that the mesh misses, so their shares, and those of the lowest frequencies, depend on the mesh.", "The grains' walls are taken to scatter every phonon. The values by axis within one grain have the bulk crystal's tunnelling.", "An element's sites are numbered in the order in which the structure lists them.", "Wavevectors q are in the reciprocal axes of the conventional cell.", "The values leave out spin–orbit coupling."], "caution": "The crystal's structure or ground state is in some doubt; see the notes after the results.", "structure": {"cell": {"a": 12.498, "b": 5.71, "c": 5.738, "beta": 116.67}, "sites": [["Zn", "4c", 0.1306, 0, 0.8673], ["Si", "4c", 0.1291, 0.5255, 0.3906], ["Sb", "2a", 0, 0.2702, 0], ["As", "2b", 0, 0.755, 0.5], ["As", "4c", 0.2499, 0.2658, 0.7359]], "relaxed_in": "r²SCAN", "starting_structure": "a calculated one, made by putting other elements into a structure from the Materials Project or the Crystallography Open Database and relaxing it with the learned potential PET-OMat"}, "values": {"conductivity_W_per_m_K": 17, "conductivity_by_axis_W_per_m_K": {"a": 16, "b": 16, "c": 17}, "isotopically_pure_conductivity_W_per_m_K": 17, "conductivity_in_100_nm_grains_W_per_m_K": 6.2, "conductivity_by_axis_within_one_100_nm_grain_W_per_m_K": {"a": 5.7, "b": 6.4, "c": 6.7}, "frequency_below_which_heat_is_carried_in_100_nm_grains_cm-1": {"50%": 64, "90%": 147}, "percent_of_heat_by_the_lowest_three_branches_in_100_nm_grains": 58, "lattice_thermal_diffusivity_mm2_per_s": 10, "isochoric_heat_capacity_MJ_per_m3_K": 1.64, "heat_carriers": {"median_free_path_nm": 230, "median_speed_km_per_s": 2.7, "median_lifetime_ps": 82, "percent_of_heat_capacity_that_carries_half_the_heat": 0.79}, "frequency_below_which_heat_is_carried_cm-1": {"50%": 45, "90%": 97}, "percent_of_heat_by_frequency_cm-1": {"0 to 20": 10, "20 to 40": 30, "40 to 60": 30, "60 to 80": 14, "80 to 100": 6, "100 to 120": 3, "120 to 140": 2, "over 140": 5}, "percent_of_heat_by_branch": {"1": 31, "2": 27, "3": 23, "4": 2, "5": 4, "6": 2, "7 to 24": 10}, "modes_that_carry_the_most_heat": [{"branch": 3, "at": "q = (1/5, 0, 0)", "equivalent_wavevectors": 2, "frequency_cm-1": 28, "speed_km_per_s": 4.6, "lifetime_ps": 290, "percent_of_heat": 2.6}, {"branch": 3, "at": "q = (0, 1/11, 0)", "equivalent_wavevectors": 2, "frequency_cm-1": 26, "speed_km_per_s": 4.8, "lifetime_ps": 280, "percent_of_heat": 2.5}, {"branch": 3, "at": "q = (1/5, 1/11, 0)", "equivalent_wavevectors": 4, "frequency_cm-1": 41, "speed_km_per_s": 4.9, "lifetime_ps": 130, "percent_of_heat": 2.2}, {"branch": 3, "at": "q = (1/5, 0, −1/11)", "equivalent_wavevectors": 2, "frequency_cm-1": 32, "speed_km_per_s": 5.0, "lifetime_ps": 180, "percent_of_heat": 2.0}, {"branch": 3, "at": "q = (0, 1/11, 1/11)", "equivalent_wavevectors": 4, "frequency_cm-1": 42, "speed_km_per_s": 5.2, "lifetime_ps": 94, "percent_of_heat": 1.8}, {"branch": 1, "at": "q = (0, 0, 1/11)", "equivalent_wavevectors": 2, "frequency_cm-1": 16, "speed_km_per_s": 3.2, "lifetime_ps": 420, "percent_of_heat": 1.8}, {"branch": 3, "at": "q = (0, 0, 1/11)", "equivalent_wavevectors": 2, "frequency_cm-1": 30, "speed_km_per_s": 5.1, "lifetime_ps": 160, "percent_of_heat": 1.8}, {"branch": 3, "at": "q = (1/5, 1/11, −1/11)", "equivalent_wavevectors": 4, "frequency_cm-1": 44, "speed_km_per_s": 5.1, "lifetime_ps": 86, "percent_of_heat": 1.6}], "heat_capacity_weighted_anharmonic_linewidth_percent_of_frequency": 0.53, "cubic_forces_at_classical_thermal_displacements_percent_of_harmonic": 17, "four_phonon_percent_of_heat_carrying_phonons_scattering": 10, "tunnelling_percent_of_conductivity": 0}, "ground_state": {"method": "r²SCAN", "program": "dft", "energy_above_hull_meV_per_atom": 32, "magnetic_order": "none"}, "notes_on_the_results": {"notes": ["The conductivity would be 11% higher without four-phonon scattering, and 1% lower in the relaxation-time approximation.", "Our own correction for the longest sound waves, which phono3py's mesh samples poorly, gives 14% of the conductivity.", "By the fitted force constants, the lowest optical mode at Γ is 74 cm⁻¹, with 47% of its kinetic energy on Zn, 32% on As (25% on As2) and 18% on Sb; and the lowest mode of the waves that double the cell, at q = (1/2, 1/2, 1/2), is 59 cm⁻¹, with 43% of its kinetic energy on Sb, 36% on Zn and 17% on As (10% on As1).", "A separate calculation of its harmonic spectrum, by frozen waves, found no imaginary mode at its own wavevectors.", "The remaining notes are on the crystal's structure and ground state.", "Without spin–orbit coupling, a narrow gap in r²SCAN of a compound of Sb, Te, Hg or Tl can be too wide as well as too narrow."]}, "run_times": {"this_property": ["Drawing of randomly displaced supercells: 2 s on 4 vCPUs (AMD EPYC).", "r²SCAN single point, 100 runs: from 8 s (40 atoms, 2×2×2 k-mesh) to 16 s (40 atoms, 12 k-points) on 16 vCPUs (AMD EPYC), summing to 18 min.", "r²SCAN single point, 82 runs: from 14 s (24 atoms, 9 k-points) to 27 s (24 atoms, 18 k-points) on 4 vCPUs (AMD EPYC), summing to 26 min.", "r²SCAN DFPT permittivity and Born charges with their ground state (8 atoms, 128 k-points, 432-point k-mesh for the density and further k-points of its own for the field's response): 20 min on 4 vCPUs (Intel Xeon Platinum 8488C).", "phono3py and FourPhonon, phonon Boltzmann transport with three-phonon scattering and randomly sampled four-phonon processes, after a fit of force constants to given forces (8 atoms, 1,210 three-phonon q-points): 4.5 min on 16 vCPUs (AMD EPYC).", "Together these used 9.2 vCPU-hours."]}}